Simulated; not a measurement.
{"formula": "Ti2FeRh", "space_group": "P4/mmm", "property": "optical response and colour of a metal", "method": {"name": "r²SCAN", "program": "dft", "known_error": "In our tests on 21 metals, its reflectance near 633 nm missed the measured one by 4 percentage points in the median, but by 19 to 28 in copper, TiN and AuAl₂, and in an earlier test by 38 in VN."}, "notes": ["The spectrum is that of independent particles, without local fields or spin–orbit coupling. The free electrons' damping isn't calculated, but taken as 0.1 eV. The transitions between bands are smeared by 0.1 eV, and their lifetimes, which would smooth peaks and dips, are left out.", "A reflectance is a flat surface's at normal incidence, and the colour is that of its mirror reflection in daylight. They and ε are means over polarisations. The film is free-standing and has that mean ε, and the sunlight is AM1.5G. The sphere is far smaller than the wavelength, and a value for a range is a mean over photon energy. The dip is the lowest clear local minimum from 390 to 750 nm, and its place is only rough.", "These are the figures of the magnetic order that is given, and can change much with that order. The plasma energy and colour can be far off if the moments are false.", "The lowest plasmon is taken as the first energy at which ε₁ rises through zero with an ε₂ under 2, or under 5 if that zero is sharp. The strongest peak of energy loss can lie far higher. Over 8 eV ε₁ often grazes zero, so the plasmon can be many eV wide, and another zero could have counted. Its energy hasn't been tested against measurement.", "The remaining notes are on the crystal's structure and ground state.", "r²SCAN can give a metal moments that are too large, or that the real one lacks, and can choose the wrong order."], "caution": "The crystal's structure or ground state is in some doubt; see the notes after the results.", "structure": {"cell": {"a": 3.017, "c": 6.149}, "sites": [["Ti", "2g", 0, 0, 0.2362], ["Fe", "1c", 0.5, 0.5, 0], ["Rh", "1d", 0.5, 0.5, 0.5]], "relaxed_in": "r²SCAN", "starting_structure": "a calculated one from the Alexandria database"}, "values": {"unscreened_plasma_energy_of_free_electrons_eV": 4.36, "least_unscreened_plasma_energy_over_polarisations_eV": 4.21, "polarisation_of_plasmon_and_onset": "none, as they are those of the mean ε", "lowest_plasmon_eV": 13.0, "interband_onset_eV": null, "reflectance_percent": {"450 nm": 48, "550 nm": 50, "633 nm": 54, "650 nm": 55}, "permittivity_at_633_nm": {"ε1": 1.7, "ε2": 21}, "dip_in_reflectance": {"wavelength_nm": 460, "reflectance_percent": 48}, "interband_ε2": {"0.5 eV": 43, "0.75 eV": 42, "1 eV": 41, "1.25 eV": 32, "1.5 eV": 25, "2 eV": 21, "3 eV": 21, "5 eV": 11}, "colour_CIELAB": {"L*": 76, "a*": 2, "b*": 2, "C*": 3}, "sunlight_absorbed_by_an_opaque_piece_percent": 43, "daylight_through_a_10_nm_film_percent": 23, "width_of_hyperbolic_range_eV": 0.0, "absorption_of_a_small_sphere_in_water_um2_per_um3": {"400 to 700 nm": 11, "700 to 1350 nm": 4.7}, "mean_interband_ε2_from_800_to_2500_nm": 36}, "ground_state": {"method": "r²SCAN", "program": "dft", "energy_above_hull_meV_per_atom": 0, "magnetic_order": "ferromagnetic"}, "notes_on_the_results": {"notes": ["The free electrons' plasma energy is 4.36 eV (4.2 across c and 4.7 along c). The mean ε₁ first rises through zero at 1.43 eV, but with an ε₂ of 27 that is too damped to count as a plasmon. The lowest zero that is sharp, or has little loss, is the plasmon at 13.00 eV.", "Up to 8 eV, the mean ε₂ of the transitions between bands has a local peak of 24 at 3.4 eV. It is already over 1 at 0.3 eV, the lowest energy that is looked at, so no onset is given. A clear window, in which it stays under 1 just above the plasmon, is looked for only where the plasmon lies under 5 eV.", "The absorption of a small sphere of it in water has no strong, clear peak between 0.5 and 5 eV, but rises to 40 μm² per μm³ by 5 eV. The sphere's plasmon needs ε₁ near −3.5 and a small ε₂.", "From 1.17 eV to 1.63 eV, ε₁ is negative for one polarisation and positive for another, and that is the widest of several such stretches. But to count as hyperbolic it has to be larger in size than ε₂ in both, and no such range is 0.05 eV wide. Within that stretch it comes nearest at 1.44 eV, where ε is −4.3 + 30i across c and 8.9 + 22i along c.", "The remaining notes are on the crystal's structure and ground state.", "Learned potentials relaxed some other structures of this formula and put them higher, and DFT didn't calculate them, so one may still be lower."]}, "run_times": {"this_property": ["r²SCAN single point with independent-particle optics (4 atoms, 3,872 k-points, 968-point k-mesh for the optics, 70 bands, k·p interpolation between the k-points, spin-polarised): 1.7 min on 4 vCPUs (AMD EPYC)."]}}